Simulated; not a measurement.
{"formula": "Ca2NiAgN", "space_group": "P4/mmm", "property": "magnetic ground state among collinear orders", "method": {"name": "r²SCAN", "program": "dft", "known_error": "On metals of V to Ni other than oxides and halides in our tests, it told rightly whether a magnet has a net moment or is an antiferromagnet in 82 of 96, made strong magnets' net moments 14% too large on average, and gave moments to 13 of 22 that have no magnetic order. Its competing phases and elements may have used any of our builds. Put on one zero, their energies agreed within 0.13 meV per atom in nine of ten, but about one magnetic run in fifty ended in another state."}, "notes": ["The moments are spins alone, and a site's is that within a sphere whose radius is about 0.4 of its atom's shortest bond.", "Plain r²SCAN's moments in the antiferromagnetic metals that we tested were about right where the measured ones are large, but 1 to 2 μB too high where those are about 2 μB or less. Plain r²SCAN also gives moments, small or large, to many metals that have no magnetic order."], "caution": "Some of these results are doubtful; see the notes after them.", "values": {"magnetic_order": "antiferromagnetic", "kind_of_order_is_decided_in_this_method": true, "net_moment_μB_per_formula_unit": 0.0, "site_moments_μB": {"Ni": [0.48, -0.48], "N": [0.17, -0.17]}, "list_of_orders": [{"order": "the ground state's order (spins opposed in all of the Ni–Ni pairs at 5.01 Å)", "energy_meV_per_magnetic_atom": -8.1}, {"order": "parallel spins", "energy_meV_per_magnetic_atom": 0}, {"order": "parallel spins (0.3 μB on Ni)", "energy_meV_per_magnetic_atom": 1.1}, {"order": "spins opposed in half of the Ni–Ni pairs at 5.01 Å", "energy_meV_per_magnetic_atom": 1.2}]}, "structure": {"cell": {"a": 5.013, "c": 3.608}, "sites": [["Ca", "2e", 0, 0.5, 0.5], ["Ni", "1a", 0, 0, 0], ["Ag", "1c", 0.5, 0.5, 0], ["N", "1b", 0, 0, 0.5]], "relaxed_in": "r²SCAN", "starting_structure": "a calculated one from the Alexandria database"}, "ground_state": {"method": "r²SCAN", "program": "dft", "energy_above_hull_meV_per_atom": 35}, "notes_on_the_results": {"notes": ["By their coarse meshes of k-points, the list's energies can be several meV off.", "Spins are parallel out to 3.61 Å, and opposed in all of the Ni–Ni pairs at 5.01 Å and in all at 6.18 Å. The spins form alternating (110) layers, 3.5 Å apart. The pairs that N bridges at over 140° are Ni–N–Ni at 3.61 Å (180°), all parallel. DFT often gives a metal weak moments that the real one lacks, so this one's may not be real.", "This is the lowest state found from eight collinear starts. The list's distances and energies, per Ni, are from rougher runs with fewer k-points, on the structure relaxed from parallel spins. With the full k-points, and relaxed only where that promised a gain, this state lies 6.1 meV per Ni below parallel spins. Relaxing this order promised next to no gain, so its structure is the one to which the parallel start relaxed. The list leaves out the state without moments, which lies at +10.6."]}}